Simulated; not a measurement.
{"formula": "Sr4Tc3O10", "space_group": "I4/mmm", "property": "band gap", "method": {"name": "HSE06, without phonons or spin–orbit coupling", "program": "dft", "known_error": "In our one test on a magnet of a 4d or 5d metal HSE06's gap was about 2 eV wider than the measured one, and in 44 magnetic insulators of 3d metals it missed by 0.7 eV on average."}, "notes": ["Whether the gap is direct is judged in the zone of the magnetic cell, which is twice as large as the crystal's primitive cell and folds its bands.", "Excitations within a partly filled d shell can absorb light far below this gap.", "The remaining notes are on the crystal's structure and ground state.", "r²SCAN can choose the wrong magnetic order, or give one to a crystal that really has none."], "values": {"band_gap_eV": 2.83, "gap_type": "indirect", "least_direct_gap_eV": 3.04}, "structure": {"cell": {"a": 3.951, "c": 28.477}, "sites": [["Sr", "4e", 0, 0, 0.2969], ["Sr", "4e", 0, 0, 0.4311], ["Tc", "2a", 0, 0, 0], ["Tc", "4e", 0, 0, 0.1407], ["O", "4c", 0, 0.5, 0], ["O", "4e", 0, 0, 0.0698], ["O", "4e", 0, 0, 0.2113], ["O", "8g", 0, 0.5, 0.1399]], "relaxed_in": "r²SCAN", "starting_structure": "a calculated one from the Alexandria database"}, "ground_state": {"method": "r²SCAN", "program": "dft", "energy_above_hull_meV_per_atom": 2, "band_gap_eV": 1.49, "magnetic_order": "antiferromagnetic"}, "run_times": {"this_property": ["HSE06 single point with band energies (34 atoms, 20 k-points, bands at 6 k-points, spin-polarised): 3.0 min on 16 vCPUs (Intel Xeon)."]}}